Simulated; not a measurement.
{"formula": "Cu3Au8Zn2", "space_group": "Cmmm", "property": "Mössbauer parameters", "of": {"nucleus": "197Au"}, "method": {"name": "r²SCAN", "program": "dft", "known_error": "Those of linear gold(I) were 11 to 38% too small, and those of square-planar gold(III) up to 1.9 mm/s off, most of all where the measured one is near zero."}, "notes": ["Spin–orbit coupling is left out, which can move the gradients at and beside Au. In our tests it moved some heavy elements' by next to nothing, and Bi's in Bi₂Se₃ by over half."], "values": {"sites": {"Au1": {"isomer_shift_mm_per_s": null, "quadrupole_splitting_mm_per_s": 1.62, "Vzz_1e21_V_per_m2": 15.2, "asymmetry": 0.13, "Vzz_axis": "along b"}, "Au2": {"isomer_shift_mm_per_s": null, "quadrupole_splitting_mm_per_s": 2.12, "Vzz_1e21_V_per_m2": 19.9, "asymmetry": 0.11, "Vzz_axis": "along b"}, "Au3": {"isomer_shift_mm_per_s": null, "quadrupole_splitting_mm_per_s": 1.92, "Vzz_1e21_V_per_m2": 18.1, "asymmetry": 0.05, "Vzz_axis": "at 59° to its shortest bond (to Zn)"}}}, "structure": {"cell": {"a": 7.796, "b": 14.351, "c": 3.992}, "sites": [["Cu", "2a", 0, 0, 0], ["Cu", "4h", 0.2506, 0, 0.5], ["Au", "4j", 0, 0.1278, 0.5], ["Au", "4j", 0, 0.3733, 0.5], ["Au", "8p", 0.2454, 0.3761, 0], ["Zn", "4i", 0, 0.2499, 0]], "relaxed_in": "r²SCAN", "starting_structure": "a calculated one from the Alexandria database"}, "ground_state": {"method": "r²SCAN", "program": "dft", "energy_above_hull_meV_per_atom": 63, "magnetic_order": "none"}, "notes_on_the_results": {"notes": ["The parameters are for atoms at rest. Velocities are for the γ ray of 77.3 keV. The splitting has the sign of eQVzz, for the ground level's tabulated quadrupole moment Q of +547 mb (Stone, IAEA, INDC(NDS)-0833, 2021). A site's number counts its element's sites in the structure's order.", "At Au1 the isomer shift comes out as +1.87 mm/s.", "At Au2 the isomer shift comes out as +2.09 mm/s.", "At Au3 the isomer shift comes out as +2.06 mm/s.", "By Löwdin's projections in the DFT code, Au1's d orbitals hold 9.76 electrons, and dxy + dx²−y² − (dxz + dyz)/2 − dz² is −0.03, with z along the axis of Vzz; Au2's d orbitals hold 9.76 electrons, and dxy + dx²−y² − (dxz + dyz)/2 − dz² is −0.04, with z along the axis of Vzz; Au3's d orbitals hold 9.76 electrons, and dxy + dx²−y² − (dxz + dyz)/2 − dz² is −0.04, with z along the axis of Vzz. These counts move charge from anions to cations, so they compare only between sites with like neighbours, and to about 0.03 electron. A positive imbalance makes Vzz more positive, but uneven p orbitals, which aren't counted, often outweigh it.", "The isomer shift is against a source in Pt, from the density at the nucleus by a straight line that is fitted to the measured shifts of 12 sites. It misses those by nearly a fifth of their range, so the shift isn't given as a value."]}, "run_times": {"this_property": ["r²SCAN single point with electric field gradients (13 atoms, 864 k-points): 73 s on 4 vCPUs (Intel Xeon).", "r²SCAN single point with electric field gradients on a coarser k-mesh as a check (13 atoms, 400 k-points): 79 s on 4 vCPUs (Intel Xeon).", "r²SCAN single point (13 atoms, 400 k-points): 29 s on 16 vCPUs (Intel Xeon).", "Together these used 18 vCPU-minutes."]}}